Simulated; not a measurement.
{"formula": "LiTlHg2Br6", "space_group": "C2/c", "property": "relaxed structure and formation energy", "method": {"name": "r²SCAN+rVV10", "program": "our DFT code"}, "notes": ["The values with spin–orbit coupling rest on a further run, with no atom moved. All the others leave it out. In our tests on six compounds, our DFT code and VASP differed by 0.01 eV per atom on average in the coupling's effect on the formation energy.", "The hull is built from a list of measured and predicted phases of these elements, in the same method. Most of those were relaxed by a learned potential and then loosely by DFT, which in a few left the potential's cell as it was.", "Without spin–orbit coupling, which lowers free atoms of Tl, Pb, Bi and Po, the cohesive energy is too high.", "A label such as Br1 counts that element's sites, in the structure's order.", "The formation energy is relative to bcc Li, hcp Tl, solid Hg and solid Br₂.", "Our list of phases has no other structure of this formula, so none was compared.", "Without spin–orbit coupling, the gap in r²SCAN+rVV10 of a halide of Tl or Pb is typically about 10% too narrow."], "caution": "Some of these results are doubtful; see the notes after them.", "structure": {"cell": {"a": 14.362, "b": 12.358, "c": 7.967, "beta": 110.58}, "sites": [["Li", "4e", 0, 0.1831, 0.25], ["Tl", "4e", 0, 0.839, 0.25], ["Hg", "8f", 0.1919, 0.4315, 0.6898], ["Br", "8f", 0.1144, 0.0552, 0.1486], ["Br", "8f", 0.1315, 0.2479, 0.5263], ["Br", "8f", 0.1249, 0.4031, 0.9712]], "relaxed_in": "r²SCAN+rVV10", "before_relaxation": {"source": "a calculated one from the Alexandria database", "space_group": "C2/c", "cell": {"a": 14.501, "b": 14.007, "c": 8.134, "beta": 111.5}, "sites": [["Li", "4e", 0, 0.1971, 0.25], ["Tl", "4e", 0, 0.8772, 0.25], ["Hg", "8f", 0.1862, 0.4231, 0.6627], ["Br", "8f", 0.1141, 0.0732, 0.1745], ["Br", "8f", 0.1224, 0.2501, 0.5515], ["Br", "8f", 0.1306, 0.4248, 0.9608]]}}, "values": {"formation_energy_eV_per_atom": -0.794, "energy_above_hull_meV_per_atom": 79, "cohesive_energy_eV_per_atom": 2.23, "band_gap_eV": 2.02, "gap_is_direct": true, "least_direct_gap_eV": 2.02, "density_g_per_cm3": 5.48, "volume_Å3_per_atom": 33.09, "magnetic_order": "none", "formation_energy_with_spin_orbit_eV_per_atom": -0.774, "band_gap_with_spin_orbit_eV": 2.01, "least_direct_gap_with_spin_orbit_eV": 2.01, "dimensions_of_bonding": 3, "is_polar": false, "nearest_neighbours_Å": {"Li–Br": 2.48, "Hg–Br": 2.61, "Tl–Br": 3.2}, "neighbours": {"Li": "4 Br (2 at 2.48 and 2 at 2.60 Å) [LiBr₄, with angles of 96, 105, 107 and 142°]", "Tl": "8 Br at 3.20 to 3.61 Å", "Hg": "4 Br at 2.61 to 2.76 Å [HgBr₄ tetrahedron, angles 98 to 119°]", "Br1": "1 Li at 2.60 Å, 1 Hg at 2.63 Å and 2 Tl at 3.29 and 3.38 Å", "Br2": "1 Li at 2.48 Å, 1 Hg at 2.61 Å and 1 Tl at 3.20 Å", "Br3": "2 Hg at 2.64 and 2.76 Å (107° apart) and 1 Tl at 3.61 Å"}, "shortest_distances_of_other_pairs_Å": {"Li–Tl": 3.99}, "lowest_mixture_of_other_formulas": [{"formula": "TlHgBr3", "space_group": "Pnma", "share_of_atoms": 0.5, "formation_energy_eV_per_atom": -0.725, "structure_is_by_analogy": true}, {"formula": "HgBr2", "space_group": "Cmc2_1", "share_of_atoms": 0.3, "formation_energy_eV_per_atom": -0.542, "structure_is_from": "the Materials Project"}, {"formula": "LiBr", "space_group": "Fm-3m", "share_of_atoms": 0.2, "formation_energy_eV_per_atom": -1.736, "structure_is_from": "the Materials Project"}], "energy_above_that_mixture_meV_per_atom": 79}, "notes_on_the_results": {"notes": ["DFT reaches this structure both by itself and after a learned potential has taken the relaxation's first steps. No distortion of lower symmetry was looked for, except any that an order of spins or orbitals brings, so the crystal may be unstable against one.", "The crystal's relaxation moved far from the starting structure.", "Through its 4 Br, Li shares edges with 3 Tl, and corners with 4 Hg. Through its 8 Br, Tl shares edges with 3 Li, 2 Tl and 2 Hg, and corners with 6 Hg. Through its 4 Br, Hg shares an edge with 1 Tl, and corners with 2 Li, 3 Tl and 2 Hg (Hg–Br–Hg 107°).", "No moments survive from a start with parallel spins.", "The band gap is direct, at Γ."], "on_the_method": {"known_error": "On compounds with a large volume per atom in our tests, it missed measured formation enthalpies by 0.06 eV per atom and volumes by 1.7% on average. Its competing phases and elements may have used any of our builds. Put on one zero, their energies agreed within 0.13 meV per atom in nine of ten, but about one magnetic run in fifty ended in another state."}}, "run_times": {"relaxation_and_ground_state": ["The learned potential PET-MAD, first guess at the structure, which DFT may not use (20 atoms): 19 s on 4 vCPUs (AMD EPYC).", "Our DFT code, r²SCAN+rVV10 single point, 2 runs (20 atoms, spin-polarised): 4 s (12 k-points) and 6 s (18 k-points) on 16 vCPUs (AMD EPYC).", "Our DFT code, r²SCAN+rVV10 single point (20 atoms, 12 k-points): 20 s on 4 vCPUs (Intel Xeon).", "Our DFT code, r²SCAN+rVV10 relaxation, 4 runs (20 atoms): from 11 s (12 k-points, 2 steps) to 40 s (12 k-points, 10 steps) on 16 vCPUs (Intel Xeon), summing to 95 s.", "Our DFT code, r²SCAN+rVV10 single point with band energies, 2 runs (20 atoms, 18 k-points): 14 s (bands at 5 k-points) and 26 s (bands at 58 k-points) on 16 vCPUs (Intel Xeon).", "Our DFT code, r²SCAN+rVV10+SOC single point with band energies (20 atoms, 12 k-points, bands at 10 k-points): 15 s on 16 vCPUs (AMD EPYC).", "Together these used 45 vCPU-minutes."]}}